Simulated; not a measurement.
{"formula": "Ag2FeF8", "space_group": "P-3m1", "property": "altermagnetism and spin splitting", "method": {"name": "r²SCAN+U (U = 2.5 eV on Fe)", "program": "dft", "known_error": "Its classing of a given order agreed with a second analysis for all 137 antiferromagnets in our tests, so it is as sure as the calculated order and structure."}, "notes": ["The remaining notes are on the crystal's structure and ground state.", "r²SCAN+U can choose the wrong magnetic order, or give one to a crystal that really has none."], "caution": "The crystal's structure or ground state is in some doubt; see the notes after the results.", "values": {"is_altermagnet": false, "largest_spin_moment_within_a_sphere_μB": 3.57}, "structure": {"cell": {"a": 6.439, "c": 4.159}, "sites": [["Ag", "2d", "1/3", "2/3", 0.251], ["Fe", "1a", 0, 0, 0], ["F", "2d", "1/3", "2/3", 0.7497], ["F", "6i", 0.1396, 0.8604, 0.242]], "relaxed_in": "r²SCAN+U (U = 2.5 eV on Fe)", "starting_structure": "a calculated one from the Alexandria database"}, "ground_state": {"method": "r²SCAN+U", "program": "dft", "energy_above_hull_meV_per_atom": 147, "magnetic_order": "antiferromagnetic"}, "notes_on_the_results": {"notes": ["In the calculated order, spins are opposed in all of the Fe–Fe pairs at 4.16 Å. The real crystal's pattern can be another.", "It isn't an altermagnet, since a translation takes one spin's atoms to the other's, which makes the two spins' bands the same at every k-point. None of the orders that were searched is one.", "The remaining notes are on the crystal's structure and ground state.", "The crystal comes out as a metal with its U, which suits insulators: a U favours moments, and an order of charges or orbitals that would open a gap can be missed."]}}